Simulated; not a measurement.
{"formula": "Au5Zn2Al3", "space_group": "P-1", "property": "Mössbauer parameters", "of": {"nucleus": "197Au"}, "method": {"name": "r²SCAN", "program": "dft", "known_error": "Those of linear gold(I) were 11 to 38% too small, and those of square-planar gold(III) up to 1.9 mm/s off, most of all where the measured one is near zero."}, "notes": ["Spin–orbit coupling is left out, which can move the gradients at and beside Au. In our tests it moved some heavy elements' by next to nothing, and Bi's in Bi₂Se₃ by over half.", "Where the asymmetry is near 1, the signs and Vzz's axis say little.", "The line was fitted to shifts from −1.47 to +2.45 mm/s, so one outside that range may be further off."], "structure": {"cell": {"a": 6.491, "b": 7.247, "c": 7.501, "alpha": 76.09, "beta": 87.55, "gamma": 81.53}, "sites": [["Au", "2i", -0.009, 0.2888, 0.0168], ["Au", "2i", 0.0619, 0.2242, 0.6493], ["Au", "2i", 0.2877, 0.5526, 0.5583], ["Au", "2i", 0.3347, 0.1006, 0.2475], ["Au", "2i", 0.3966, 0.7257, 0.167], ["Zn", "2i", 0.105, 0.8727, 0.6359], ["Zn", "2i", 0.4115, 0.6222, 0.8561], ["Al", "2i", 0.1159, 0.4383, 0.2791], ["Al", "2i", 0.2934, 0.035, 0.913], ["Al", "2i", 0.4486, 0.1941, 0.5341]], "relaxed_in": "r²SCAN", "starting_structure": "a calculated one from the Alexandria database"}, "values": {"sites": {"Au1": {"isomer_shift_mm_per_s": null, "quadrupole_splitting_mm_per_s": 1.51, "Vzz_1e21_V_per_m2": 12.3, "asymmetry": 0.99}, "Au2": {"isomer_shift_mm_per_s": null, "quadrupole_splitting_mm_per_s": 1.33, "Vzz_1e21_V_per_m2": 11.8, "asymmetry": 0.64, "Vzz_axis": "at 90° to its shortest bond (to Al)"}, "Au3": {"isomer_shift_mm_per_s": null, "quadrupole_splitting_mm_per_s": 1.19, "Vzz_1e21_V_per_m2": 9.87, "asymmetry": 0.93, "Vzz_axis": "at 59° to its shortest bond (to Zn)"}, "Au4": {"isomer_shift_mm_per_s": null, "quadrupole_splitting_mm_per_s": 2.89, "Vzz_1e21_V_per_m2": 27.2, "asymmetry": 0.12, "Vzz_axis": "at 81° to its shortest bond (to Al)"}, "Au5": {"isomer_shift_mm_per_s": null, "quadrupole_splitting_mm_per_s": -1.31, "Vzz_1e21_V_per_m2": -11.6, "asymmetry": 0.61, "Vzz_axis": "towards a neighbouring Au"}}}, "ground_state": {"method": "r²SCAN", "program": "dft", "energy_above_hull_meV_per_atom": 65, "magnetic_order": "none"}, "notes_on_the_results": {"notes": ["The parameters are for atoms at rest. Velocities are for the γ ray of 77.3 keV. The splitting has the sign of eQVzz, for the ground level's tabulated quadrupole moment Q of +547 mb (Stone, IAEA, INDC(NDS)-0833, 2021). A site's number counts its element's sites in the structure's order.", "At Au1 the isomer shift comes out as +2.77 mm/s.", "At Au1 the asymmetry is so near 1 that the quadrupole splitting and Vzz have no sign.", "At Au2 the isomer shift comes out as +3.31 mm/s.", "At Au3 the isomer shift comes out as +2.71 mm/s.", "At Au4 the isomer shift comes out as +4.15 mm/s.", "At Au5 the isomer shift comes out as +2.70 mm/s.", "By Löwdin's projections in the DFT code, Au1's d orbitals hold 9.69 electrons, and dxy + dx²−y² − (dxz + dyz)/2 − dz² is −0.05, with z along the axis of Vzz; Au2's d orbitals hold 9.65 electrons, and dxy + dx²−y² − (dxz + dyz)/2 − dz² is −0.03, with z along the axis of Vzz; Au4's d orbitals hold 9.63 electrons, and dxy + dx²−y² − (dxz + dyz)/2 − dz² is −0.10, with z along the axis of Vzz. These counts move charge from anions to cations, so they compare only between sites with like neighbours, and to about 0.03 electron. A positive imbalance makes Vzz more positive, but uneven p orbitals, which aren't counted, often outweigh it.", "The isomer shift is against a source in Pt, from the density at the nucleus by a straight line that is fitted to the measured shifts of 12 sites. It misses those by nearly a fifth of their range, so the shift isn't given as a value."]}, "run_times": {"this_property": ["r²SCAN single point with electric field gradients (20 atoms, 588 k-points): 54 s on 16 vCPUs (AMD EPYC).", "r²SCAN single point with electric field gradients on a coarser k-mesh as a check (20 atoms, 280 k-points): 64 s on 16 vCPUs (Intel Xeon).", "r²SCAN single point (20 atoms, 280 k-points): 1.9 min on 16 vCPUs (Intel Xeon).", "Together these used 61 vCPU-minutes."]}}